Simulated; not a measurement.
{"material": "amorphous In₈₄Sn₉Zn₇ oxide", "family": "amorphous oxide semiconductors", "design": {"base": "In", "second": "Sn", "second_percent": 9, "third": "Zn", "third_percent": 7, "fourth": null, "fourth_percent": 0}, "nominal_atomic_percent": {"In": 33.47, "O": 60.16, "Sn": 3.59, "Zn": 2.79}, "method": "One cell of this glass, which learned potentials quenched from the melt and DFT then relaxed. One cell's values scatter about the glass's. Springs kept the hot anions from pairing. So fast a quench leaves more disorder than a real glass has, and the composition may really crystallise or unmix. VASP then calculated the cells in r²SCAN+rVV10 at one k-point, without spin. A cell counts as relaxed if no force is over 0.15 eV/Å. A learned potential proposes how the ions follow a strain or a field, and directions in which it slides are pinned. That can leave one cell's modulus a fifth too high. The moduli are Voigt's averages, an upper bound. Neighbours are counted within 1.32 times the cation's usual distance to its three nearest anions, and their means are over the cations. The mean bond length averages each kind of bond's median. The formation energy is from the elements' crystals and molecules, whose runs had their own cutoff and k-meshes, with no correction. The electrons' responses are plain r²SCAN's. The spectrum is of independent electrons on a finer mesh, with the empty bands raised by HSE06's shift. Tauc's line is fitted where α is 30,000 to 200,000 per cm, and no gap is given where it ends well below the cells' lowest transitions. The index is at 633 nm, from ε∞ in a finite field, with that spectrum's dispersion.", "check_against_measurements": {"summary": "Against measurements on dense films and bulk glasses of oxides and oxynitrides, this method's mean error, and its root-mean-square error in a change, were: density 1% low and 5% (45 cases); Young's modulus 18% low and 21% (29 cases); index 1% high and 3% (34 cases); dielectric constant κ 3% low and 37% (76 cases); Tauc gap 13% low and 23% (31 cases, and 1 with no value). Over amorphous materials of all sorts, they were 1% high and 2% for 50 bond lengths, and 1% high and 13% for 53 coordination numbers. No formation energy or thermal conductivity was compared.", "properties": {"density": {"bar": "met", "least_change_taken_as_resolved": "12%"}, "Young's modulus": {"bar": "missed, with an error in a change of 21% (23% among films), against a bar of 11% and 64% for predicting no change", "least_change_taken_as_resolved": "26%"}, "refractive index": {"bar": "missed, with an error in a change of 4.1% among films, against a bar of 3.5% and 19% for predicting no change", "least_change_taken_as_resolved": "7%"}, "dielectric constant κ": {"bar": "missed, with an error in a change of 37% (45% among films), against a bar of 15% and 90% for predicting no change", "least_change_taken_as_resolved": "57%"}, "mean bond length": {"bar": "missed, with an error in a change of 2.7% among films, against a bar of 2% and 22% for predicting no change", "least_change_taken_as_resolved": "4%"}, "mean coordination number": {"bar": "missed, with an error in a change of 13% (15% among films), against a bar of 10% and 69% for predicting no change", "least_change_taken_as_resolved": "17%"}}}, "atoms_in_the_cell": {"In": 34, "O": 62, "Sn": 4, "Zn": 3}, "density_g_per_cm3": 6.576, "youngs_modulus_gpa": 93.472, "mean_coordination": 5.39, "mean_bond_length_angstrom": 2.128, "formation_energy_ev_per_atom": -1.731, "bulk_modulus_gpa": 90.459, "shear_modulus_gpa": 35.198, "failures": [], "structure_from_the_learned_potential": {"cubic_cell_side_angstrom": 11.223, "positions_angstrom": {"In": [[6.61, 7.622, 9.113], [10.237, 2.258, 7.131], [5.898, 6.965, 4.117], [2.75, 7.48, 2.319], [6.291, 3.078, 10.807], [1.56, 2.173, 5.238], [8.702, 4.344, 9.095], [3.195, 11.056, 3.014], [0.246, 1.226, 2.393], [9.452, 9.019, 9.886], [3.568, 2.109, 8.043], [10.8, 10.581, 5.054], [8.416, 6.168, 0.805], [6.581, 10.04, 4.307], [0.845, 4.99, 7.775], [5.008, 5.098, 7.772], [0.737, 9.706, 0.392], [0.455, 6.431, 11.042], [1.227, 10.525, 7.989], [3.915, 8.175, 6.441], [7.318, 4.167, 3.319], [8.903, 1.308, 10.389], [5.238, 5.954, 0.783], [9.086, 7.925, 3.854], [5.846, 1.216, 2.101], [8.115, 10.295, 7.167], [0.224, 3.052, 10.942], [2.911, 4.679, 10.283], [4.675, 2.209, 4.899], [0.563, 7.683, 5.398], [6.153, 0.06, 9.565], [2.791, 3.599, 2.269], [7.065, 2.187, 6.983], [2.987, 0.772, 10.9]], "O": [[3.163, 5.232, 1.092], [2.604, 7.873, 4.747], [3.237, 1.367, 6.159], [0.337, 0.763, 6.547], [8.183, 4.285, 11.073], [3.083, 3.763, 4.576], [0.423, 3.548, 6.317], [7.473, 0.237, 2.923], [6.105, 3.231, 1.708], [9.484, 6.246, 2.59], [2.024, 0.995, 9.006], [0.15, 9.32, 6.631], [9.933, 0.473, 3.493], [4.524, 6.093, 5.963], [5.707, 8.574, 5.53], [4.505, 0.102, 1.013], [6.752, 2.543, 4.606], [1.432, 0.398, 4.048], [11.193, 4.72, 1.044], [9.289, 3.488, 3.523], [4.704, 1.639, 9.784], [8.255, 8.444, 8.2], [4.679, 7.174, 8.422], [8.539, 9.714, 5.232], [7.032, 1.025, 0.093], [6.692, 5.835, 2.252], [2.146, 6.747, 9.753], [2.953, 9.248, 7.907], [10.173, 2.587, 9.226], [7.307, 5.635, 4.951], [5.058, 0.196, 4.099], [10.938, 8.86, 3.822], [8.745, 1.044, 6.244], [1.716, 6.285, 6.516], [7.447, 2.537, 9.09], [10.324, 1.623, 0.662], [1.058, 7.837, 1.229], [6.339, 0.197, 7.454], [5.067, 4.706, 10.183], [8.449, 10.855, 9.265], [9.761, 7.09, 10.675], [5.428, 9.366, 9.918], [2.733, 9.825, 10.726], [0.868, 3.073, 3.148], [3.906, 9.18, 2.603], [4.074, 7.628, 0.362], [7.2, 8.396, 3.132], [8.612, 3.679, 6.862], [3.815, 1.946, 2.866], [3.026, 4.172, 8.231], [6.835, 7.036, 11.042], [0.158, 9.679, 9.599], [7.138, 5.705, 8.027], [4.124, 6.19, 3.28], [1.633, 0.13, 1.329], [9.994, 5.606, 8.013], [1.142, 5.864, 3.673], [9.805, 9.875, 0.656], [9.874, 6.691, 5.383], [0.778, 4.652, 9.798], [2.286, 2.775, 0.205], [5.228, 3.137, 6.955]], "Sn": [[2.851, 5.73, 4.887], [3.442, 8.289, 9.667], [10.799, 4.748, 3.01], [8.588, 5.688, 6.504]], "Zn": [[8.501, 1.575, 4.233], [4.658, 9.434, 0.765], [8.898, 10.72, 1.988]]}}, "structure_relaxed_by_dft": {"cubic_cell_side_angstrom": 11.202, "positions_angstrom": {"In": [[6.589, 7.601, 9.099], [10.217, 2.26, 7.118], [5.884, 6.958, 4.107], [2.742, 7.467, 2.313], [6.281, 3.077, 10.778], [1.554, 2.167, 5.228], [8.698, 4.337, 9.087], [3.194, 11.013, 3.003], [0.251, 1.216, 2.4], [9.423, 8.99, 9.853], [3.561, 2.103, 8.031], [10.772, 10.561, 5.052], [8.399, 6.163, 0.807], [6.565, 10.027, 4.294], [0.856, 4.992, 7.765], [4.997, 5.088, 7.757], [0.72, 9.694, 0.383], [0.453, 6.406, 11.027], [1.23, 10.515, 7.971], [3.915, 8.161, 6.435], [7.297, 4.168, 3.31], [8.897, 1.279, 10.378], [5.222, 5.932, 0.788], [9.073, 7.916, 3.841], [5.832, 1.233, 2.091], [8.084, 10.277, 7.151], [0.23, 3.029, 10.922], [2.906, 4.661, 10.261], [4.658, 2.195, 4.901], [0.577, 7.672, 5.388], [6.136, 0.066, 9.556], [2.78, 3.594, 2.269], [7.055, 2.192, 6.964], [2.986, 0.763, 10.886]], "O": [[3.13, 5.229, 1.084], [2.619, 7.864, 4.729], [3.22, 1.346, 6.158], [0.332, 0.769, 6.535], [8.166, 4.278, 11.065], [3.083, 3.747, 4.584], [0.426, 3.555, 6.304], [7.448, 0.253, 2.921], [6.052, 3.26, 1.696], [9.474, 6.24, 2.582], [2.014, 1.005, 9.0], [0.158, 9.296, 6.626], [9.912, 0.466, 3.49], [4.537, 6.074, 5.94], [5.714, 8.559, 5.534], [4.509, 0.089, 1.009], [6.73, 2.558, 4.593], [1.436, 0.382, 4.047], [11.173, 4.697, 1.05], [9.263, 3.48, 3.515], [4.697, 1.65, 9.776], [8.232, 8.409, 8.161], [4.658, 7.157, 8.4], [8.522, 9.684, 5.221], [7.024, 1.037, 0.105], [6.687, 5.839, 2.253], [2.125, 6.73, 9.717], [2.948, 9.24, 7.892], [10.154, 2.565, 9.216], [7.314, 5.647, 4.937], [5.036, 0.186, 4.119], [10.929, 8.843, 3.814], [8.725, 1.029, 6.237], [1.732, 6.275, 6.5], [7.436, 2.536, 9.065], [10.298, 1.616, 0.68], [1.053, 7.828, 1.216], [6.308, 0.202, 7.441], [5.061, 4.706, 10.156], [8.413, 10.822, 9.245], [9.743, 7.074, 10.652], [5.421, 9.349, 9.904], [2.706, 9.811, 10.694], [0.859, 3.066, 3.158], [3.938, 9.139, 2.606], [4.058, 7.597, 0.351], [7.188, 8.39, 3.111], [8.605, 3.678, 6.824], [3.803, 1.935, 2.861], [3.016, 4.168, 8.205], [6.819, 7.044, 11.034], [0.128, 9.703, 9.568], [7.126, 5.691, 8.017], [4.123, 6.153, 3.257], [1.636, 0.124, 1.33], [9.986, 5.6, 8.005], [1.157, 5.854, 3.652], [9.766, 9.875, 0.632], [9.883, 6.653, 5.355], [0.768, 4.63, 9.781], [2.289, 2.763, 0.212], [5.213, 3.127, 6.943]], "Sn": [[2.858, 5.712, 4.873], [3.424, 8.272, 9.652], [10.778, 4.744, 3.013], [8.582, 5.691, 6.497]], "Zn": [[8.485, 1.579, 4.224], [4.693, 9.395, 0.765], [8.872, 10.718, 1.978]]}}, "run_times": ["melt and quench on the learned potential PET-MAD-S 1.6 (with VASP's single points, to correct its pressure), 6 runs (100 to 103 atoms): 3,142 to 5,934 s each on 16 vCPUs (AMD EPYC).", "r²SCAN+rVV10 relaxation in VASP, 6 runs (100 to 103 atoms): 1,105 to 7,392 s each on 16 vCPUs (AMD EPYC, Intel Xeon).", "r²SCAN response to a field in VASP, 4 runs (100 to 103 atoms): 1,816 to 8,974 s each on 16 vCPUs (AMD EPYC, Intel Xeon).", "r²SCAN+rVV10 force constants in VASP, 4 runs (100 to 103 atoms): 1,613 to 2,196 s each on 16 vCPUs (AMD EPYC, Intel Xeon).", "r²SCAN+rVV10 elastic constants in VASP, 6 runs (100 to 103 atoms): 2,426 to 4,031 s each on 16 vCPUs (AMD EPYC, Intel Xeon).", "HSE06 levels in VASP, 4 runs (100 to 103 atoms): 249 to 482 s each on 16 vCPUs (AMD EPYC, Intel Xeon).", "r²SCAN optical spectrum in VASP, 4 runs (100 to 103 atoms): 1,765 to 2,545 s each on 16 vCPUs (AMD EPYC)."]}